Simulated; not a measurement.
{"formula": "Mo2Rh3Pt3", "space_group": "P-6m2", "property": "relaxed structure and formation energy", "method": {"name": "r²SCAN", "program": "dft", "known_error": "On alloys and other crystals with few anions or none in our tests, it missed measured formation enthalpies by 0.05 eV per atom and volumes by 1.5% on average. Its competing phases and elements may have used any of our builds. Put on one zero, their energies agreed within 0.13 meV per atom in nine of ten, but about one magnetic run in fifty ended in another state."}, "notes": ["A learned potential took the relaxation's first steps, and DFT finished it. No distortion of lower symmetry was looked for, except any that an order of spins or orbitals brings, so the crystal may be unstable against one.", "The values with spin–orbit coupling rest on a further run, with no atom moved. All the others leave it out.", "The hull is built from a list of measured and predicted phases of these elements, in the same method. Most of those were relaxed by a learned potential and then loosely by DFT, which in a few left the potential's cell as it was.", "In our tests the cohesive energies of 22 transition metals missed by 0.4 eV per atom on average, and a compound carries its elements' errors in proportion.", "The states at the Fermi level are averaged over about 0.1 eV.", "A label such as Mo1 counts that element's sites, in the structure's order.", "The formation energy is relative to bcc Mo, fcc Rh and fcc Pt.", "Our list of phases has no other structure of this formula, so none was compared."], "structure": {"cell": {"a": 5.512, "c": 4.448}, "sites": [["Mo", "1a", 0, 0, 0], ["Mo", "1d", "1/3", "2/3", 0.5], ["Rh", "3j", 0.4966, 0.5034, 0], ["Pt", "3k", 0.8346, 0.1654, 0.5]], "relaxed_in": "r²SCAN", "before_relaxation": {"source": "a calculated one from the Open Quantum Materials Database", "space_group": "P-6m2", "cell": {"a": 5.546, "c": 4.456}, "sites": [["Mo", "1a", 0, 0, 0], ["Mo", "1d", "1/3", "2/3", 0.5], ["Rh", "3j", 0.4967, 0.5033, 0], ["Pt", "3k", 0.8346, 0.1654, 0.5]]}}, "values": {"formation_energy_eV_per_atom": -0.241, "energy_above_hull_meV_per_atom": 61, "cohesive_energy_eV_per_atom": 5.82, "band_gap_eV": 0.0, "states_at_fermi_level_per_eV_per_atom": 1.16, "unenhanced_sommerfeld_coefficient_mJ_per_K2_per_mol_of_atoms": 2.74, "density_g_per_cm3": 15.41, "volume_Å3_per_atom": 14.63, "magnetic_order": "none", "formation_energy_with_spin_orbit_eV_per_atom": -0.241, "band_gap_with_spin_orbit_eV": 0.0, "states_at_fermi_level_with_spin_orbit_per_eV_per_atom": 1.07, "dimensions_of_bonding": 3, "is_polar": false, "nearest_neighbours_Å": {"Rh–Rh": 2.7, "Mo–Rh": 2.72, "Mo–Pt": 2.73}, "neighbours": {"Mo1": "6 Pt at 2.73 Å and 6 Rh at 2.76 Å [anticuboctahedron]", "Mo2": "6 Rh at 2.72 Å and 6 Pt at 2.76 Å [anticuboctahedron]", "Rh": "4 Rh (2 at 2.70 and 2 at 2.81 Å), 4 Mo (2 at 2.72 and 2 at 2.76 Å) and 4 Pt at 2.75 Å [anticuboctahedron]", "Pt": "4 Mo (2 at 2.73 and 2 at 2.76 Å), 4 Pt (2 at 2.74 and 2 at 2.78 Å) and 4 Rh at 2.75 Å [anticuboctahedron]"}, "shortest_distances_of_other_pairs_Å": {"Mo–Mo": 3.88}, "lowest_mixture_of_other_formulas": [{"formula": "MoPt2", "space_group": "Immm", "share_of_atoms": 0.469, "formation_energy_eV_per_atom": -0.387, "structure_is_from": "the Materials Project"}, {"formula": "MoRh6Pt2", "space_group": "Fmm2", "share_of_atoms": 0.281, "formation_energy_eV_per_atom": -0.197, "structure_is_from": "our own calculations"}, {"formula": "MoRh3", "space_group": "P6_3/mmc", "share_of_atoms": 0.25, "formation_energy_eV_per_atom": -0.262, "structure_is_from": "the Materials Project"}], "energy_above_that_mixture_meV_per_atom": 61}, "notes_on_the_results": {"notes": ["No lower state came from starting with parallel or opposed spins. The relaxation ended with a net 0.11 μB in its cell of 8 atoms, which counts as only a trace, so the final run had no spin."]}, "run_times": {"relaxation_and_ground_state": ["The learned potential PET-MAD, first guess at the structure, which DFT may not use (8 atoms): 16 s on 4 vCPUs (AMD EPYC).", "r²SCAN single point, 13 runs (8 atoms): from 17 s (80 k-points, spin-polarised) to 56 s (392 k-points, spin-polarised, light settings) on 4 vCPUs (Intel Xeon), summing to 7.8 min.", "r²SCAN single point, 5 runs (spin-polarised, light settings): from 23 s (16 atoms, 196 k-points) to 43 s (16 atoms, 192 k-points) on 16 vCPUs (Intel Xeon), summing to 2.9 min.", "r²SCAN relaxation, 3 runs (8 atoms): from 17 s (891 k-points, 4 steps) to 60 s (441 k-points, spin-polarised, 5 steps) on 16 vCPUs (Intel Xeon), summing to 1.8 min.", "r²SCAN single point with band energies (8 atoms, 441 k-points, bands at 166 k-points): 57 s on 4 vCPUs (Intel Xeon).", "r²SCAN single point with density of states (8 atoms, 189 k-points, 1,512-point k-mesh for the density of states): 37 s on 4 vCPUs (Intel Xeon).", "r²SCAN+SOC single point with density of states (8 atoms, 189 k-points, 1,512-point k-mesh for the density of states): 32 s on 16 vCPUs (Intel Xeon).", "Together these used 2.0 vCPU-hours."]}}